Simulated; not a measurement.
{"material": "amorphous La₀.₇Al₀.₃O₁.₅ on InSb", "family": "amorphous insulators on silicon, germanium and other cubic channels", "design": {"channel": "InSb", "host": "La", "guest": "Al", "share": 0.3, "nitrogen": 0}, "what": "one cell of amorphous La₀.₇Al₀.₃O₁.₅", "formula": "Al12La28O60", "method": "Quenched from the melt with the learned potential PET-MAD, which also gave the vibrations, and relaxed with its cell in r²SCAN (our DFT code). The gap with vibrations is from one snapshot, so its difference from the gap at rest is noisy. A gap is at Γ. It passes over one filled level for every 20 anions, and up to as many empty ones that are spread over fewer than ten atoms. The optical permittivity is from r²SCAN in VASP.", "check_against_measurements": {"summary": "This method failed its check, against internal photoemission from one group on 12 channels and photoemission from seven groups on silicon. Between channels, a change in the insulator's conduction edge over the channel's valence edge was 0.68 eV off (root mean square), where 0.5 was allowed and predicting no change gives 0.70. A change of insulator was 0.69 eV off for electrons, against 0.64, and 0.87 for holes, against 0.92. Without silica, both were about twice as far off as predicting no change. Against internal photoemission, the conduction edges of insulators other than silica lay 0.5 eV too low on silicon, on average, and 0.5 eV too high on germanium. Barriers for holes were 0.7 eV too high on average, and Al₂O₃'s and HfO₂'s on silicon 0.9 to 2.3 eV too high. Nine of the alloy channels weren't compared, SiGe among them. The channel's gap, which the barrier for electrons subtracts, is unchecked, as are the density, the permittivity and the bonds.", "properties": {}}, "caveats": ["By our own rule, a cell is partly crystallised if its cations' strongest Bragg peak is over half a perfect crystal's. Glassy ones have 0.15 to 0.4 of it, and some lie between.", "The hybrid's gaps of these glasses can miss those of real films by about 2 eV either way. Silica's is 9.9 eV against a measured 8.9 (Afanas'ev and Stesmans, 2000)."], "quench_ps": 13.8, "partly_crystallised": false, "density_g_cm3": 5.345, "optical_permittivity_zz": 3.713, "gap_ev": {"r2scan": 3.955, "hse06": 4.94, "dielectric_dependent_pbe0": 5.85, "dielectric_dependent_pbe0_with_vibrations": 5.602}, "cations": {"Al": {"anions_around": 4.0, "median_bond_angstrom": 1.768}, "La": {"anions_around": 6.643, "median_bond_angstrom": 2.479}}, "largest_force_left_ev_angstrom": 0.051, "structure_from_learned_potential": {"lattice_angstrom": [[11.699, 0.0, 0.0], [0.0, 11.699, 0.0], [0.0, 0.0, 11.699]], "sites_fractional": [["La", 0.7987, 0.7193, 0.7221], ["La", 0.6057, 0.5736, 0.546], ["O", 0.9062, 0.8716, 0.1128], ["Al", 0.7017, 0.9962, 0.7803], ["Al", 0.7974, 0.96, 0.1617], ["O", 0.0989, 0.7827, 0.3357], ["La", 0.9258, 0.1165, 0.6708], ["Al", 0.4507, 0.1466, 0.8607], ["O", 0.0376, 0.9504, 0.7322], ["O", 0.565, 0.8709, 0.3693], ["La", 0.8544, 0.4988, 0.9557], ["O", 0.4971, 0.2803, 0.9094], ["La", 0.3408, 0.7303, 0.8214], ["Al", 0.8843, 0.219, 0.1342], ["O", 0.5461, 0.3504, 0.2286], ["O", 0.5369, 0.2445, 0.4312], ["O", 0.2071, 0.7005, 0.9755], ["La", 0.4105, 0.285, 0.0929], ["O", 0.8241, 0.0634, 0.8407], ["O", 0.4428, 0.4951, 0.4035], ["La", 0.4456, 0.8585, 0.5385], ["La", 0.8715, 0.4201, 0.3997], ["La", 0.6474, 0.1534, 0.274], ["O", 0.4586, 0.048, 0.5333], ["O", 0.777, 0.6497, 0.0721], ["O", 0.7981, 0.5179, 0.6058], ["O", 0.4332, 0.6536, 0.6508], ["O", 0.0016, 0.5755, 0.4094], ["La", 0.9558, 0.905, 0.9148], ["O", 0.3067, 0.4342, 0.1805], ["La", 0.2191, 0.0414, 0.787], ["O", 0.0263, 0.1959, 0.1708], ["Al", 0.5401, 0.3815, 0.3745], ["O", 0.0819, 0.1837, 0.7745], ["Al", 0.6259, 0.7918, 0.2588], ["La", 0.5543, 0.1964, 0.6254], ["La", 0.6228, 0.7363, 0.9783], ["La", 0.1009, 0.8652, 0.5668], ["O", 0.2797, 0.9091, 0.4353], ["La", 0.7058, 0.2145, 0.9469], ["O", 0.5824, 0.0779, 0.8262], ["O", 0.891, 0.4947, 0.2016], ["La", 0.6719, 0.5109, 0.1826], ["La", 0.7756, 0.8862, 0.4746], ["Al", 0.1054, 0.6207, 0.9022], ["La", 0.3207, 0.1182, 0.4114], ["O", 0.1448, 0.1631, 0.5036], ["O", 0.5716, 0.1432, 0.0985], ["O", 0.9781, 0.6865, 0.8493], ["O", 0.0442, 0.3247, 0.3692], ["O", 0.3013, 0.8556, 0.1906], ["O", 0.718, 0.0201, 0.632], ["O", 0.8872, 0.3064, 0.0148], ["O", 0.5471, 0.6862, 0.1822], ["O", 0.8065, 0.0956, 0.0954], ["O", 0.9339, 0.7537, 0.5812], ["O", 0.3557, 0.1278, 0.2129], ["La", 0.455, 0.9714, 0.105], ["Al", 0.8211, 0.384, 0.6801], ["O", 0.6581, 0.7579, 0.5842], ["O", 0.1842, 0.5638, 0.7817], ["La", 0.3427, 0.6692, 0.1186], ["O", 0.5012, 0.4156, 0.6382], ["O", 0.7539, 0.7322, 0.3161], ["O", 0.2882, 0.8756, 0.6921], ["O", 0.0633, 0.5025, 0.9875], ["La", 0.3208, 0.4999, 0.5967], ["La", 0.9882, 0.119, 0.3622], ["O", 0.3586, 0.084, 0.9606], ["O", 0.9368, 0.4266, 0.7718], ["O", 0.1378, 0.4004, 0.6064], ["O", 0.8683, 0.2912, 0.5695], ["O", 0.7998, 0.0047, 0.3075], ["O", 0.6593, 0.8929, 0.1442], ["O", 0.6693, 0.4586, 0.3902], ["O", 0.7148, 0.8581, 0.8383], ["O", 0.1975, 0.2838, 0.0226], ["O", 0.4561, 0.5963, 0.9483], ["Al", 0.2078, 0.8841, 0.3042], ["La", 0.0194, 0.5692, 0.6308], ["O", 0.3794, 0.1687, 0.7323], ["O", 0.6993, 0.5976, 0.8372], ["O", 0.7107, 0.32, 0.7599], ["O", 0.439, 0.8257, 0.9759], ["La", 0.0949, 0.3925, 0.1573], ["O", 0.1798, 0.6596, 0.5408], ["La", 0.5544, 0.4595, 0.839], ["Al", 0.3156, 0.464, 0.3256], ["La", 0.9182, 0.6955, 0.2189], ["Al", 0.1314, 0.649, 0.3985], ["O", 0.6713, 0.4182, 0.0083], ["O", 0.1238, 0.9776, 0.9542], ["O", 0.2721, 0.3538, 0.4199], ["O", 0.8153, 0.2573, 0.2653], ["Al", 0.1401, 0.3126, 0.4843], ["O", 0.9486, 0.9922, 0.5083], ["O", 0.1428, 0.0193, 0.2867], ["La", 0.1201, 0.3533, 0.8382], ["La", 0.1795, 0.0897, 0.0978], ["O", 0.2366, 0.5901, 0.3133]]}, "structure_after_r2scan": {"lattice_angstrom": [[11.527, 0.088, 0.041], [0.088, 11.749, 0.162], [0.041, 0.162, 11.87]], "sites_fractional": [["La", 0.7944, 0.725, 0.7231], ["La", 0.6085, 0.5736, 0.5427], ["O", 0.9073, 0.8701, 0.1111], ["Al", 0.7034, 0.9992, 0.784], ["Al", 0.7993, 0.9605, 0.1622], ["O", 0.0957, 0.7832, 0.3356], ["La", 0.9303, 0.1164, 0.6701], ["Al", 0.4502, 0.1528, 0.8625], ["O", 0.0422, 0.9497, 0.7324], ["O", 0.5606, 0.8714, 0.3662], ["La", 0.8528, 0.4984, 0.951], ["O", 0.4937, 0.285, 0.9089], ["La", 0.3428, 0.7265, 0.8201], ["Al", 0.8839, 0.2214, 0.1359], ["O", 0.5426, 0.3494, 0.2345], ["O", 0.5411, 0.2406, 0.4333], ["O", 0.2022, 0.701, 0.9681], ["La", 0.4121, 0.2886, 0.0931], ["O", 0.8274, 0.0641, 0.8408], ["O", 0.4387, 0.4942, 0.4033], ["La", 0.4477, 0.8572, 0.5387], ["La", 0.8727, 0.42, 0.4035], ["La", 0.6442, 0.153, 0.2734], ["O", 0.4534, 0.047, 0.5375], ["O", 0.7802, 0.6455, 0.0718], ["O", 0.797, 0.5187, 0.6084], ["O", 0.4353, 0.6462, 0.6564], ["O", 0.9947, 0.5786, 0.4166], ["La", 0.958, 0.9021, 0.914], ["O", 0.3109, 0.4444, 0.1755], ["La", 0.2236, 0.0389, 0.7877], ["O", 0.0278, 0.2008, 0.1734], ["Al", 0.5392, 0.3794, 0.3784], ["O", 0.0863, 0.185, 0.7737], ["Al", 0.6245, 0.7918, 0.2599], ["La", 0.5526, 0.1918, 0.6252], ["La", 0.624, 0.7356, 0.9816], ["La", 0.1047, 0.8659, 0.5675], ["O", 0.2795, 0.9046, 0.4328], ["La", 0.7083, 0.2149, 0.9472], ["O", 0.5835, 0.0824, 0.8294], ["O", 0.897, 0.4926, 0.2069], ["La", 0.6719, 0.5055, 0.1823], ["La", 0.7787, 0.8858, 0.4742], ["Al", 0.1047, 0.6172, 0.8977], ["La", 0.32, 0.1148, 0.4065], ["O", 0.1446, 0.1607, 0.5036], ["O", 0.5733, 0.1449, 0.0975], ["O", 0.975, 0.6833, 0.8446], ["O", 0.0436, 0.3237, 0.3695], ["O", 0.2982, 0.8557, 0.1887], ["O", 0.7174, 0.0193, 0.6367], ["O", 0.8863, 0.3077, 0.0154], ["O", 0.5472, 0.6871, 0.1842], ["O", 0.8111, 0.0972, 0.0976], ["O", 0.9321, 0.7582, 0.5828], ["O", 0.3575, 0.1268, 0.2103], ["La", 0.4553, 0.9709, 0.1024], ["Al", 0.8222, 0.385, 0.6833], ["O", 0.6543, 0.7594, 0.5819], ["O", 0.1853, 0.5591, 0.7804], ["La", 0.341, 0.6717, 0.1138], ["O", 0.5064, 0.4133, 0.6335], ["O", 0.7547, 0.7328, 0.3177], ["O", 0.2894, 0.8729, 0.6904], ["O", 0.0625, 0.5011, 0.9858], ["La", 0.3216, 0.4993, 0.5919], ["La", 0.9873, 0.1203, 0.3614], ["O", 0.3583, 0.0854, 0.9599], ["O", 0.9403, 0.426, 0.7704], ["O", 0.1398, 0.4012, 0.5959], ["O", 0.8637, 0.2915, 0.5753], ["O", 0.8016, 0.0015, 0.3061], ["O", 0.6598, 0.8937, 0.1452], ["O", 0.6681, 0.4577, 0.3901], ["O", 0.7177, 0.8608, 0.843], ["O", 0.2009, 0.2858, 0.025], ["O", 0.4557, 0.5973, 0.9492], ["Al", 0.2067, 0.8827, 0.3039], ["La", 0.0186, 0.5693, 0.6311], ["O", 0.3786, 0.1745, 0.7356], ["O", 0.6976, 0.6012, 0.8392], ["O", 0.7139, 0.3282, 0.771], ["O", 0.4372, 0.8253, 0.9765], ["La", 0.0951, 0.3953, 0.1581], ["O", 0.1805, 0.6599, 0.5382], ["La", 0.5531, 0.4629, 0.8358], ["Al", 0.3148, 0.4624, 0.3212], ["La", 0.9185, 0.6938, 0.2182], ["Al", 0.1263, 0.6493, 0.4002], ["O", 0.6655, 0.4191, 0.0115], ["O", 0.1218, 0.9827, 0.9542], ["O", 0.2754, 0.3431, 0.4081], ["O", 0.8121, 0.2577, 0.2646], ["Al", 0.1435, 0.31, 0.4806], ["O", 0.9477, 0.995, 0.5095], ["O", 0.1422, 0.0195, 0.287], ["La", 0.1234, 0.3496, 0.8419], ["La", 0.1774, 0.0898, 0.097], ["O", 0.2237, 0.582, 0.3126]]}, "run_times": ["r²SCAN and HSE06 on the channel's crystal in our DFT code (8 atoms): 59 s on 16 vCPUs (AMD EPYC).", "melt, quench and vibrations of the glass with PET-MAD, 6 runs (100 atoms): 1,392 to 1,941 s each on 4 vCPUs (AMD EPYC).", "r²SCAN relaxation of the glass in our DFT code, 6 runs (100 atoms): 110 to 1,092 s each on 16 vCPUs (AMD EPYC, Intel Xeon).", "levels of the glass in our DFT code, once with HSE06 and twice with dielectric-dependent PBE0, 6 runs (100 atoms): 223 to 820 s each on 16 vCPUs (AMD EPYC, Intel Xeon).", "melt and quench of the insulator on the channel with PET-MAD, 10 runs (275 atoms): 590 to 1,672 s each on 16 vCPUs (AMD EPYC, Intel Xeon).", "r²SCAN relaxation of the stack in our DFT code, 10 runs (275 atoms): 426 to 1,100 s each on 16 vCPUs (AMD EPYC)."]}